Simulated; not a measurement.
{"formula": "Ru2InSn", "space_group": "P4/mmm", "property": "plasma frequency and Fermi velocity", "method": {"name": "r²SCAN", "program": "The DFT code and BoltzTraP2 26.3.1", "known_error": "In our tests on 28 metals, its plasma frequencies missed the measured ones by 13% in the median and were mostly too high, most of all in the magnets Fe and FeSn, at 1.7 and 2.6 times the measured."}, "notes": ["BoltzTraP2 interpolated the bands from 671 irreducible k-points. The sums over the Fermi surface are at 300 K, without spin–orbit coupling. The plasma frequency is Drude's, unscreened. All electrons are taken to have one mean free path λ, which isn't calculated. Correlations that make electrons heavier are left out."], "structure": {"cell": {"a": 3.194, "c": 6.415}, "sites": [["Ru", "2g", 0, 0, 0.2587], ["In", "1c", 0.5, 0.5, 0], ["Sn", "1d", 0.5, 0.5, 0.5]], "relaxed_in": "r²SCAN", "starting_structure": "a calculated one from the Alexandria database"}, "values": {"plasma_frequency_eV": 5.68, "rms_fermi_velocity_1e5_m_per_s": 8.25, "resistivity_times_mean_free_path_1e-16_ohm_m2": 12.7, "lowest_plasma_frequency_eV": 5.41, "highest_plasma_frequency_eV": 5.81, "resistivity_times_mean_free_path_along_best_axis_1e-16_ohm_m2": 12.2, "resistivity_times_mean_free_path_along_worst_axis_1e-16_ohm_m2": 13.9}, "ground_state": {"method": "r²SCAN", "program": "dft", "energy_above_hull_meV_per_atom": 63, "magnetic_order": "none"}, "notes_on_the_results": {"notes": ["The plasma frequency is 5.81 eV in the ab plane and 5.41 along c, with a root mean square of 5.68. On their own k-mesh, these sums have 0.30 states per eV and atom at the Fermi level.", "The resistivity times λ is 12.2 × 10⁻¹⁶ Ω m² in the ab plane and 13.9 along c, with a harmonic mean of 12.7."]}, "run_times": {"this_property": ["r²SCAN single point with band energies, 5 runs (4 atoms, 648 k-points): from 8 s (bands at 108 k-points) to 19 s (bands at 671 k-points) on 4 vCPUs (Intel Xeon), summing to 72 s.", "BoltzTraP2, band interpolation and Boltzmann transport, 3 runs (4 atoms, 5 bands): from 16 s (108 irreducible k-points) to 18 s (671 irreducible k-points) on 4 vCPUs (AMD EPYC), summing to 52 s.", "Together these used 8.3 vCPU-minutes."]}}